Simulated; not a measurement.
{"formula": "Li2CaPuCl8", "space_group": "P-1", "property": "orbital make-up of the electronic states", "method": {"name": "r²SCAN+U (U = 1 eV on Pu), with Löwdin's projections of the states", "program": "dft", "known_error": "We haven't tested it with a U on an f shell, and without a U another choice of orbitals often changes a share by 10 to 60% of itself, and typically moves a centre by 0.1 eV, or by 0.3 for an early metal's d and 0.7 for a metal's p."}, "notes": ["The DFT code projects the states on free atoms' orbitals, made orthogonal by Löwdin's method, and our own script averages over energy, so counts and shares are approximate.", "A shell's centre is the mean energy of the middle 80% of its filled states, over all its element's atoms, and its marks are the means around their 10% and 90% points. Its count includes its share of the bonds, so a formally empty shell has one too.", "Energies are from the valence-band top, and states are counted down to −12 eV, or −17 for Pu 6d and Cl 3p. A shell may have gaps between its marks, so its centre is a mean and needn't be a level. Weight in a distant band can pull a mark far out, and the centre too.", "The U lowers the filled states of the shell that it acts on and raises the empty ones, so these figures depend on its size.", "In reality the 5f states of Pu are much changed by spin–orbit coupling and by correlation, which are left out, so their figures are only a rough guide.", "The shares of the highest filled and the lowest empty state are means over any states that are degenerate with them. Those within 0.3 eV can differ, since a flatter band nearby can outweigh that state.", "The rest of the states lies in shells that aren't named, such as most elements' outer s, or in no orbital, as between the atoms. Most metals' empty p shells aren't projected on, so their neighbours' counts and shares take in part of that weight.", "The empty d shell of Ca is projected on for the shares, and not for the counts.", "The d shells of Ca and Pu are wide enough to take in part of the neighbours' states, so their weight in the filled states can be too high.", "The remaining notes are on the crystal's structure and ground state.", "r²SCAN+U can choose the wrong magnetic order, or give one to a crystal that really has none."], "caution": "The crystal's structure or ground state is in some doubt; see the notes after the results.", "structure": {"cell": {"a": 6.449, "b": 6.575, "c": 8.277, "alpha": 73.87, "beta": 88.92, "gamma": 78.28}, "sites": [["Li", "2i", 0.4523, 0.3624, 0.173], ["Ca", "1a", 0, 0, 0], ["Pu", "1b", 0, 0, 0.5], ["Cl", "2i", 0.1191, 0.2192, 0.6865], ["Cl", "2i", 0.112, 0.2397, 0.2064], ["Cl", "2i", 0.3688, 0.7492, 0.5586], ["Cl", "2i", 0.383, 0.7375, 0.0545]], "relaxed_in": "r²SCAN+U (U = 1 eV on Pu)", "starting_structure": "a calculated one from the Alexandria database"}, "values": {"filled_shells": {"Pu 6d": {"electrons_per_atom": 2.2, "centre_eV": null, "lower_mark_eV": null, "upper_mark_eV": -1.5}, "Pu 5f": {"electrons_per_atom": 4.8, "centre_eV": -1.56, "lower_mark_eV": -2.3, "upper_mark_eV": -0.4}, "Cl 3p": {"electrons_per_atom": 5.5, "centre_eV": -1.25, "lower_mark_eV": -2.5, "upper_mark_eV": -0.3}}, "shares_within_0.3_eV_of_the_valence_band_top_percent": {"Cl 3p": 90, "Pu 5f": 8, "Ca 3d": 1, "the rest": 1}, "shares_within_0.3_eV_of_the_conduction_band_bottom_percent": {"Pu 5f": 86, "Cl 3p": 13, "the rest": 2}, "shares_of_the_highest_filled_state_percent": {"Cl 3p": 84, "Pu 5f": 15, "the rest": 1}, "shares_of_the_lowest_empty_state_percent": {"Pu 5f": 94, "Cl 3p": 4, "the rest": 1}, "other_spins_edge_below_the_valence_band_top_eV": 0.04, "other_spins_edge_above_the_conduction_band_bottom_eV": 1.05, "top_and_bottom_have_opposite_spins": false}, "ground_state": {"method": "r²SCAN+U", "program": "dft", "energy_above_hull_meV_per_atom": 25, "magnetic_order": "ferromagnetic", "kind_of_order_is_decided_in_this_method": false}, "notes_on_the_results": {"notes": ["Part of Pu 6d lies far down, among the s bands, which pull its lower mark down to −13.7 eV, and can pull its centre too, which comes out at −4.74 eV, so neither is given as a value.", "The remaining notes are on the crystal's structure and ground state.", "The ground state's moments on plutonium are the spins alone, without the orbital moments that spin–orbit coupling brings. The real moments on plutonium, and their order, may be quite different, or they may vanish.", "The magnetic order is undecided, since the lowest states are too close to rank with confidence.", "The electrons with a U may settle in several states, and this is the lowest that a search found in this cell."]}, "run_times": {"this_property": ["r²SCAN+U single point with density of states, 2 runs (12 atoms, 4×4×4 k-mesh, 567-point k-mesh for the density of states, spin-polarised): 2.4 min each on 16 vCPUs (Intel Xeon).", "Of these, the runs added for the analysis of the shells (methods run: r²SCAN+U) used 39 vCPU-minutes.", "Of these, the runs added for the analysis of the band edges (methods run: r²SCAN+U) used 39 vCPU-minutes.", "A calculation may also rest on runs that weren't added for it."]}}